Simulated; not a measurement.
{"formula": "Y3ZnSi2", "space_group": "Pnma", "property": "relaxed structure and formation energy", "method": {"name": "r²SCAN", "program": "dft", "known_error": "On alloys and other crystals with few anions or none in our tests, it missed measured formation enthalpies by 0.05 eV per atom and volumes by 1.5% on average. Its competing phases and elements may have used any of our builds. Put on one zero, their energies agreed within 0.13 meV per atom in nine of ten, but about one magnetic run in fifty ended in another state."}, "notes": ["A learned potential took the relaxation's first steps, and DFT finished it. No distortion of lower symmetry was looked for, except any that an order of spins or orbitals brings, so the crystal may be unstable against one.", "The hull is built from a list of measured and predicted phases of these elements, in the same method. Most of those were relaxed by a learned potential and then loosely by DFT, which in a few left the potential's cell as it was.", "In our tests the cohesive energies of 22 transition metals missed by 0.4 eV per atom on average, and a compound carries its elements' errors in proportion.", "The states at the Fermi level are averaged over about 0.1 eV.", "A label such as Y1 counts that element's sites, in the structure's order.", "The formation energy is relative to hcp Y (ferromagnetic in r²SCAN, unlike the real metal; the moments lower that metal by about 40 meV per Y atom), hcp Zn and diamond Si.", "Our list of phases has no other structure of this formula, so none was compared."], "caution": "Some of these results are doubtful; see the notes after them.", "structure": {"cell": {"a": 11.403, "b": 4.148, "c": 11.526}, "sites": [["Y", "4c", 0.0581, 0.25, 0.1201], ["Y", "4c", 0.2008, 0.25, 0.8029], ["Y", "4c", 0.3741, 0.25, 0.0636], ["Zn", "4c", 0.1369, 0.25, 0.3612], ["Si", "4c", 0.3097, 0.25, 0.4953], ["Si", "4c", 0.4746, 0.25, 0.8198]], "relaxed_in": "r²SCAN", "before_relaxation": {"source": "a calculated one from the Alexandria database", "space_group": "Pnma", "cell": {"a": 11.383, "b": 4.173, "c": 11.526}, "sites": [["Y", "4c", 0.0572, 0.25, 0.1216], ["Y", "4c", 0.2018, 0.25, 0.8031], ["Y", "4c", 0.3729, 0.25, 0.0644], ["Zn", "4c", 0.1359, 0.25, 0.3641], ["Si", "4c", 0.3131, 0.25, 0.4962], ["Si", "4c", 0.4769, 0.25, 0.8192]]}}, "values": {"formation_energy_eV_per_atom": -0.733, "energy_above_hull_meV_per_atom": 16, "cohesive_energy_eV_per_atom": 4.59, "band_gap_eV": 0.0, "states_at_fermi_level_per_eV_per_atom": 0.44, "unenhanced_sommerfeld_coefficient_mJ_per_K2_per_mol_of_atoms": 1.03, "density_g_per_cm3": 4.73, "volume_Å3_per_atom": 22.72, "magnetic_order": "antiferromagnetic", "kind_of_order_is_decided_in_this_method": true, "net_moment_μB_per_formula_unit": 0.0, "dimensions_of_bonding": 3, "is_polar": false, "nearest_neighbours_Å": {"Zn–Si": 2.48, "Y–Zn": 2.86, "Y–Si": 2.94}, "neighbours": {"Y1": "1 Zn at 2.92 Å, 5 Si (2 at 2.94, 2 at 3.12 and 1 at 3.13 Å) and 5 Y (1 at 3.66, 2 at 3.70 and 2 at 3.72 Å)", "Y2": "2 Zn at 2.86 Å, 4 Si (1 at 2.94, 2 at 3.04 and 1 at 3.13 Å) and 5 Y (2 at 3.56, 1 at 3.60 and 2 at 3.72 Å)", "Y3": "5 Si (2 at 3.01, 1 at 3.03 and 2 at 3.05 Å), 3 Zn at 3.12 Å and 4 Y (2 at 3.56, 1 at 3.60 and 1 at 3.66 Å)", "Zn": "3 Si (2 at 2.48 and 1 at 2.50 Å) and 6 Y (2 at 2.86, 1 at 2.92 and 3 at 3.12 Å)", "Si1": "1 Zn at 2.50 Å and 7 Y at 2.94 to 3.13 Å", "Si2": "2 Zn at 2.48 Å (114° apart) and 7 Y at 2.94 to 3.13 Å"}, "lowest_mixture_of_other_formulas": [{"formula": "YSi", "space_group": "Cmcm", "share_of_atoms": 0.417, "formation_energy_eV_per_atom": -0.9, "structure_is_from": "the Materials Project"}, {"formula": "Y5Si3", "space_group": "P6_3/mcm", "share_of_atoms": 0.333, "formation_energy_eV_per_atom": -0.784, "structure_is_from": "the Materials Project"}, {"formula": "YZn2", "space_group": "Imma", "share_of_atoms": 0.25, "formation_energy_eV_per_atom": -0.453, "structure_is_by_analogy": true}], "energy_above_that_mixture_meV_per_atom": 16}, "notes_on_the_results": {"notes": ["The relaxed crystal is itself among the listed phases, one from Alexandria.", "Only some starts reach its moments, and DFT often gives such a metal moments that the real one lacks, so this one's may not be real."]}, "run_times": {"relaxation_and_ground_state": ["The learned potential PET-MAD, first guess at the structure, which DFT may not use (24 atoms): 13 s on 4 vCPUs (AMD EPYC).", "r²SCAN single point (24 atoms, 20 k-points, spin-polarised): 78 s on 4 vCPUs (AMD EPYC).", "r²SCAN single point, 13 runs: from 9 s (24 atoms, 81 k-points, light settings) to 2.4 min (48 atoms, 45 k-points, spin-polarised, light settings) on 16 vCPUs (AMD EPYC), summing to 10 min.", "r²SCAN relaxation, 2 runs (24 atoms, 84 k-points): 23 s (5 steps) and 2.6 min (spin-polarised, 7 steps) on 16 vCPUs (AMD EPYC).", "r²SCAN single point with band energies (24 atoms, 162 k-points, bands at 128 k-points, spin-polarised): 1.7 min on 16 vCPUs (AMD EPYC).", "Together these used 4.0 vCPU-hours."]}}